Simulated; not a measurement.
{"formula": "Ba3SrSn2O6", "space_group": "P-3m1", "property": "dielectric response", "method": {"name": "r²SCAN perturbation theory, at 0 K", "program": "dft", "known_error": "In our tests against measurements, in r²SCAN, electronic permittivities of main-group and closed-shell compounds were typically 4% too high (65 crystals)."}, "notes": ["The indices and the reflectance, at normal incidence, hold well below the gap and above the vibrations, and the polarisability is by Clausius and Mossotti's relation. A single permittivity is a mean over directions, and the single index and the reflectance follow from the mean electronic permittivity. The principal indices are listed lowest first, and the birefringence is their spread.", "Tensors have x along a and y in the plane of a and b, and a Born tensor is that of the atom at its site's listed position, with a row for each direction of the field. An element's sites are numbered in the structure's order.", "The listed frequencies are harmonic, at Γ and transverse, with each degenerate set given once, and a negative one is imaginary. Stability away from Γ wasn't calculated.", "The values leave out spin–orbit coupling.", "The remaining notes are on the crystal's structure and ground state.", "The gap in r²SCAN is typically 20 to 30% too narrow, by our tests."], "structure": {"cell": {"a": 6.256, "c": 7.099}, "sites": [["Ba", "1a", 0, 0, 0], ["Ba", "2d", "1/3", "2/3", 0.3818], ["Sr", "1b", 0, 0, 0.5], ["Sn", "2d", "1/3", "2/3", 0.8617], ["O", "6i", 0.1772, 0.8228, 0.7043]], "relaxed_in": "r²SCAN", "starting_structure": "a calculated one from the Alexandria database"}, "values": {"static_permittivity": null, "electronic_permittivity": 4.41, "ionic_permittivity": null, "refractive_index": 2.1, "principal_refractive_indices": [2.078, 2.111, 2.111], "birefringence": 0.033, "reflectance_below_the_gap": 0.126, "electronic_polarisability_Å3_per_formula_unit": 30.6, "static_permittivity_tensor": null, "electronic_permittivity_tensor": [[4.45, 0, 0], [0, 4.45, 0], [0, 0, 4.32]], "born_charges_e": [{"site": "Ba1", "mean": 2.92, "tensor": [[2.93, 0, 0], [0, 2.93, 0], [0, 0, 2.91]]}, {"site": "Ba2", "mean": 2.5, "tensor": [[2.38, 0, 0], [0, 2.38, 0], [0, 0, 2.74]]}, {"site": "Sr", "mean": 2.82, "tensor": [[2.81, 0, 0], [0, 2.81, 0], [0, 0, 2.84]]}, {"site": "Sn", "mean": 1.69, "tensor": [[1.58, 0, 0], [0, 1.58, 0], [0, 0, 1.91]]}, {"site": "O", "mean": -2.35, "tensor": [[-2.57, 0.52, -0.72], [0.52, -1.98, 0.42], [-0.24, 0.14, -2.51]]}], "infrared_active_frequencies_cm-1": [-20, 87, 88, 128, 135, 194, 219, 245, 294, 553, 627], "permittivity_that_each_adds": null, "other_optical_frequencies_cm-1": [-124, -100, -11, 96, 100, 133, 166, 271, 377, 560, 681], "highest_polar_longitudinal_frequency_cm-1": 666}, "ground_state": {"method": "r²SCAN", "program": "dft", "energy_above_hull_meV_per_atom": 14, "magnetic_order": "none"}, "notes_on_the_results": {"notes": ["The static permittivity is too unsure to count as a result. A vibration at Γ is imaginary, at 124i cm⁻¹, so in r²SCAN the crystal would distort, unless zero-point motion or heat holds it. The ions' response holds only at a minimum. Moving the atoms along the vibration at 124i cm⁻¹ would lower the space group to P-3. From the electrons and the real vibrations alone, the static permittivity would be 14.3 in the plane of a and b and 14.3 along c, with a mean of 14.3. That leaves out a polar vibration that came out imaginary or at zero, so a real crystal's value may be far higher for a field along that vibration's dipole.", "The lowest optical vibration's kinetic energy is 100% O, and the highest one's 95% O.", "The structure's symmetry forbids piezoelectricity."]}, "run_times": {"this_property": ["r²SCAN DFPT Γ-point phonons, permittivity and Born charges with their ground state (12 atoms, 100 k-points, further k-points of its own for the field's response): 36 s on 16 vCPUs (Intel Xeon)."]}}